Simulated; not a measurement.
{"formula": "La4BiSb2Te", "space_group": "P2/m", "property": "electric field gradients and quadrupole couplings", "method": {"name": "r²SCAN+rVV10", "program": "dft", "known_error": "In our tests on 74 crystals, 83 quadrupole couplings of various elements lay typically 10% from the measured ones, and within 25% four times in five, though small ones can be far off."}, "notes": ["The gradients are for atoms at rest. Vzz is the tensor's principal value of largest size. A coupling is the size of eQVzz/h, for the isotope's tabulated quadrupole moment Q (Stone, IAEA, INDC(NDS)-0833, 2021, and for Bi arXiv:2503.19488). A site's number counts its element's sites in the structure's order. The gradients are calculated with harder PAW data than usual, which can change the gradients at elements other than Bi by about a tenth.", "Spin–orbit coupling is left out, which can move the gradients at and beside Bi, Sb and Te. In our tests it moved some heavy elements' by next to nothing, and Bi's in Bi₂Se₃ by over half."], "caution": "Some of these results are doubtful; see the notes after them.", "values": {"sites": {"La1": {"Vzz_1e21_V_per_m2": -2.72, "asymmetry": 0.11, "isotope": "139La", "quadrupole_coupling_size_MHz": 13.5, "highest_NQR_line_MHz": 2.9}, "La2": {"Vzz_1e21_V_per_m2": 2.66, "asymmetry": 0.0, "isotope": "139La", "quadrupole_coupling_size_MHz": 13.2, "highest_NQR_line_MHz": 2.84}, "Bi": {"Vzz_1e21_V_per_m2": 3.35, "asymmetry": 0.33, "Vzz_axis": "along a", "isotope": "209Bi", "quadrupole_coupling_size_MHz": 34.2, "highest_NQR_line_MHz": 5.65}, "Sb1": {"Vzz_1e21_V_per_m2": 1.1, "asymmetry": 0.21, "isotope": "121Sb", "quadrupole_coupling_size_MHz": 14.5, "highest_NQR_line_MHz": 4.31}, "Sb2": {"Vzz_1e21_V_per_m2": 1.39, "asymmetry": 0.64, "isotope": "121Sb", "quadrupole_coupling_size_MHz": 18.2, "highest_NQR_line_MHz": 5.12}, "Te": {"Vzz_1e21_V_per_m2": 1.42, "asymmetry": 0.83}}}, "structure": {"cell": {"a": 7.997, "b": 4.622, "c": 8.01, "beta": 109.44}, "sites": [["La", "2m", 0.2459, 0, 0.7426], ["La", "2n", 0.2506, 0.5, 0.2557], ["Bi", "1a", 0, 0, 0], ["Sb", "1f", 0, 0.5, 0.5], ["Sb", "1g", 0.5, 0, 0.5], ["Te", "1e", 0.5, 0.5, 0]], "relaxed_in": "r²SCAN+rVV10", "starting_structure": "a calculated one from the Alexandria database"}, "ground_state": {"method": "r²SCAN+rVV10", "program": "dft", "energy_above_hull_meV_per_atom": 0, "magnetic_order": "none"}, "notes_on_the_results": {"notes": ["By Löwdin's projections, Bi's p orbital along the axis of Vzz holds 1.29 electrons, and the two across it 1.29 each on average. These counts move charge from anions to cations, so they compare only between sites with like neighbours, and to about 0.03 electron. In our tests an imbalance of under 0.2 electron followed the gradient poorly.", "At La1, La2, Sb1, Sb2 and Te, a coarser mesh of k-points may change the gradient by up to a quarter, or by 0.04 × 10²¹ V/m² where it is small.", "Where the asymmetry is near 1, Vzz's sign and axis say little."]}, "run_times": {"this_property": ["r²SCAN+rVV10 single point with electric field gradients, 2 runs (8 atoms, 800 eV cutoff): 64 s (686 k-points) and 2.3 min (1,458 k-points) on 16 vCPUs (AMD EPYC).", "r²SCAN+rVV10 single point (8 atoms, 336 k-points): 26 s on 16 vCPUs (AMD EPYC).", "Together these used 61 vCPU-minutes."]}}